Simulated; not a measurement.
{"formula": "CoPd8", "space_group": "I4/mmm", "property": "surface energy and work function", "of": {"face": "(1 0 0)", "termination": "3 Pd, with CoPd2 at 1.37 Å beneath it as cut"}, "method": {"name": "r²SCAN on a slab", "program": "dft", "known_error": "In our r²SCAN tests on four faces of Fe and Ni, work functions were 0.25 to 1.0 eV too low, and Fe's mean surface energy matched measurement; other magnets' are untested."}, "notes": ["The slab was started in the crystal's magnetic order, and no other was tried at the face.", "The surface stress is rough: in our test on one face of a metal, it went from 0.8 to 1.9 N/m with the mesh and the thickness.", "The moments are sizes, for each element's outermost atoms, however deep those lie. Each is within a sphere whose radius is about 0.4 of its atom's shortest bond, so a change in that bond at the face changes the value by that alone.", "The cut breaks 50.1 Pd–Pd (2.73 to 2.80 Å) and 6.3 Co–Pd (2.72 Å) bonds per nm², for the two new faces together.", "The slab is bare and stoichiometric. A learned potential (PET-OMat) chose its cut and starting positions, from which r²SCAN relaxed it. A reconstruction may have been missed, and no other thickness was tried.", "The remaining notes are on the crystal's structure and ground state.", "r²SCAN can give a metal moments that are too large, or that the real one lacks, and can choose the wrong order."], "values": {"surface_energy_J_per_m2": 1.84, "work_function_eV": 4.6, "tensile_surface_stress_averaged_over_directions_N_per_m": 1.9, "outer_atoms_move_out_from_slab_middle_A": {"Pd": -0.06}, "moment_within_spheres_of_topmost_atoms_μB": {"Pd": 0.35, "Co": 2.41}, "their_moment_within_spheres_in_the_crystal_μB": {"Pd": 0.32, "Co": 2.36}}, "structure": {"cell": {"a": 8.248, "c": 3.873}, "sites": [["Co", "2a", 0, 0, 0], ["Pd", "8h", 0.3368, 0.3368, 0], ["Pd", "8i", 0.3296, 0, 0]], "relaxed_in": "r²SCAN", "starting_structure": "a calculated one from the Open Quantum Materials Database", "slab": {"atoms": 27, "thickness_A": 12.4, "surface_cell": {"a": 3.87, "b": 8.25, "gamma": 90.0}}}, "ground_state": {"method": "r²SCAN", "program": "dft", "energy_above_hull_meV_per_atom": 0, "magnetic_order": "ferromagnetic"}, "notes_on_the_results": {"notes": ["Another cut of this face gives 1.85 J/m²."]}, "run_times": {"this_property": ["The learned potential PET-OMat, first guess at the structure, which DFT may not use (9 atoms): 9 s on 4 vCPUs (AMD EPYC).", "The learned potential PET-OMat, screening and relaxations of candidate slabs, 3 runs (at most 96 atoms): from 58 s (1 face) to 2.4 min (12 faces) on 16 vCPUs (AMD EPYC), summing to 4.3 min.", "r²SCAN relaxation in a fixed cell, 3 runs (spin-polarised, cell with vacuum, 4 steps): from 68 s (27 atoms, 50 k-points) to 4.1 min (54 atoms, 25 k-points) on 16 vCPUs (AMD EPYC), summing to 7.1 min.", "r²SCAN relaxation in a fixed cell (18 atoms, 60 k-points, spin-polarised, cell with vacuum, 6 steps): 8.4 min on 4 vCPUs (AMD EPYC 7R43).", "r²SCAN single point, 4 runs (spin-polarised): from 1.8 min (27 atoms, 98 k-points, cell with vacuum) to 3.8 min (54 atoms, 49 k-points, cell with vacuum) on 16 vCPUs (AMD EPYC), summing to 10 min.", "r²SCAN single point, 4 runs (spin-polarised): from 2.8 min (18 atoms, 196 k-points, cell with vacuum) to 9.5 min (9 atoms, 1,568 k-points) on 4 vCPUs (Intel Xeon), summing to 28 min.", "Together these used 8.2 vCPU-hours.", "These runs were for 4 cuts of its faces together."]}}